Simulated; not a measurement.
{"formula": "Hf", "space_group": "R-3m", "property": "orbital make-up of the electronic states", "method": {"name": "r²SCAN, with Löwdin's projections of the states", "program": "our DFT code", "known_error": "In our tests on 61 crystals, our DFT code and VASP agreed within 0.05 eV on a centre and 1 point on a share nine times in ten, but another choice of orbitals often changes a share by 10 to 60% of itself, and typically moves a centre by 0.1 eV, or by 0.3 for an early metal's d and 0.7 for a metal's p."}, "notes": ["Our DFT code projects the states on free atoms' orbitals, made orthogonal by Löwdin's method, and our own script averages over energy, so counts and shares are approximate.", "A shell's centre is the mean energy of the middle 80% of its filled states, over all its element's atoms, and its marks are the means around their 10% and 90% points. Its count includes its share of the bonds, so a formally empty shell has one too.", "Energies are from the Fermi level, and states are counted down to −17 eV. A shell may have gaps between its marks, so its centre is a mean and needn't be a level. Weight in a distant band can pull a mark far out, and the centre too.", "Densities of states are of both spins, and are converged to about 5%, except beside narrow peaks and in dips. Those at the Fermi level are averaged over about 0.1 eV, so beside a steep edge they take in its tail.", "The rest of the states lies in shells that aren't named, such as most elements' outer s, or in no orbital, as between the atoms. Most metals' empty p shells aren't projected on, so their neighbours' counts and shares take in part of that weight.", "These states are calculated without spin–orbit coupling, which would split Hf 5d."], "structure": {"cell": {"a": 3.19, "c": 22.916}, "sites": [["Hf", "3a", 0, 0, 0], ["Hf", "6c", 0, 0, 0.2226]], "relaxed_in": "r²SCAN", "starting_structure": "a calculated one from the Open Quantum Materials Database"}, "values": {"filled_shells": {"Hf 5d": {"electrons_per_atom": 3.0, "centre_eV": -1.66, "lower_mark_eV": -3.4, "upper_mark_eV": -0.4}}, "states_at_the_fermi_level_per_eV_per_atom": 0.87, "mean_states_per_eV_per_atom_in_ranges_from_the_fermi_level": {"−1.5 to 0 eV": 1.08, "−0.3 to 0 eV": 0.82, "0 to 0.3 eV": 1.01, "0 to 1.5 eV": 1.19}, "shares_at_the_fermi_level_percent": {"Hf 5d": 89, "the rest": 11}, "states_at_the_fermi_level_per_eV_per_atom_of_its_element": {"Hf 5d": 0.78}}, "ground_state": {"method": "r²SCAN", "program": "our DFT code", "energy_above_hull_meV_per_atom": 35, "magnetic_order": "none"}, "notes_on_the_results": {"notes": ["Within 1.5 eV of the Fermi level the density of states, per eV and atom and averaged over about 0.1 eV, is highest (1.55) at −0.55 eV. Within 1.5 eV of the Fermi level it is lowest (0.79) at −0.25 eV.", "The remaining notes are on the crystal's structure and ground state.", "Another structure of this formula, a measured one (COD 1539076) in space group P6_3/mmc, lies 35 meV per atom below the crystal."]}, "run_times": {"this_property": ["Our DFT code, r²SCAN single point with density of states (3 atoms, 13×13×13 k-mesh, 24×24×24 k-mesh for the density of states): 16 s on 16 vCPUs (AMD EPYC)."]}}